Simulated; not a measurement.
{"formula": "Ag5AuF8", "space_group": "I-4", "property": "refractive index and optical absorption", "method": {"name": "r²SCAN by independent particles, moved to HSE06's gap, without excitons, local fields, phonons or spin–orbit coupling", "program": "dft", "known_error": "In our tests on 54 crystals with direct gaps over 1.2 eV, it missed the refractive index measured below the gap by 3% on average, while Abbe numbers were about a quarter too high, and absorption near the edge was often only half the measured."}, "notes": ["The onsets share the error of HSE06's gap. In our tests on 80 compounds of Cu or Ag, HSE06 missed the measured gap by 0.35 eV on average, and was usually too narrow.", "The remaining notes are on the crystal's structure and ground state.", "r²SCAN puts Cu's and Ag's filled d levels too high, so such a compound's gap is typically 1 to 2 eV too narrow, and can close."], "caution": "Some of these results are doubtful; see the notes after them.", "structure": {"cell": {"a": 7.08, "c": 7.847}, "sites": [["Ag", "2a", 0, 0, 0], ["Ag", "8g", 0.1178, 0.2703, 0.6039], ["Au", "2c", 0, 0.5, 0.25], ["F", "8g", 0.0248, 0.224, 0.2594], ["F", "8g", 0.1128, 0.3146, 0.9223]], "relaxed_in": "r²SCAN", "starting_structure": "a calculated one from the Alexandria database"}, "values": {"refractive_index_at_long_wavelengths": 2.05, "electronic_permittivity": 4.2, "refractive_index_at_589_nm": 2.27, "refractive_index_at_589_nm_by_polarisation": {"across c": 2.29, "along c": 2.21}, "birefringence_at_long_wavelengths": 0.252, "birefringence_at_589_nm": 0.084, "abbe_number": null, "onset_of_direct_absorption_at_1_per_μm_eV": 1.7, "onset_above_band_gap_eV": 0.02, "onset_of_direct_absorption_at_10_per_μm_eV": 1.88, "direct_absorption_at_589_nm_per_μm": 1.5, "efficiency_of_an_ideal_solar_cell_0.5_μm_thick_by_direct_absorption_percent": 28.0}, "ground_state": {"method": "r²SCAN", "program": "dft", "energy_above_hull_meV_per_atom": 45, "magnetic_order": "none"}, "notes_on_the_results": {"notes": ["Every transition is moved up by 1.16 eV, which makes the least direct gap 1.69 eV, as in HSE06. That is also its band gap.", "The transition across r²SCAN's least direct gap, at Γ, is forbidden or nearly so: its Kane energy 2|p|²/m is under 0.01 eV. No transition at that point up to 3.0 eV higher has a mean Kane energy of 1 eV.", "Some polarisation reaches 1 per μm at 1.70 eV, and at 1.84 eV all of them do, a spread of 0.15 eV. By axis, it is first reached at 1.70 eV across c and 1.84 eV along c.", "Up to 9 eV, the mean ε₂, smoothed, has 5 peaks, of which the lowest in energy and the most prominent are 1.7 at 1.9 eV, 2.6 at 2.3 eV, 3.4 at 6.8 eV and 4.2 at 7.5 eV.", "Light of 589 nm lies above the direct gap, so the index there is the real part of a complex one, which we haven't tested and which can change fast with the wavelength. The mean index doesn't rise from 656 nm to 486, where it is 2.36 and 2.03, so it has no Abbe number.", "Sunlight (AM1.5G) offers 22.8 mA/cm² above the band gap of 1.69 eV, of which a film 500 nm thick on a mirror, with no reflection at its front, absorbs 21.9. With only the radiative loss of a perfect absorber with that gap, a film's efficiency would be 28.0%. That is as uncertain as the absorption near the edge.", "The shift exceeds the gap that it corrects, so the strength of the absorption near the edge is uncertain. If p, d or f levels of Au form a band edge, spin–orbit coupling mixes them, which can brighten a weak or forbidden transition, though not one that parity forbids, and can shrink the spread between polarisations.", "Spin–orbit coupling, which is left out, widens the least direct gap by 0.05 eV, and may move the onsets by as much."]}, "run_times": {"this_property": ["HSE06 single point with band energies (14 atoms, 108 k-points, bands at 2 k-points): 75 s on 16 vCPUs (AMD EPYC).", "r²SCAN single point with independent-particle optics, 2 runs (14 atoms, 192 k-points): 44 s (1 k-point for the optics, 19 empty bands) and 26 min (43 empty bands) on 4 vCPUs (AMD EPYC).", "Together these used 2.1 vCPU-hours."]}}